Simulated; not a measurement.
{"formula": "Ca5Pd4In", "space_group": "P4/mmm", "property": "Bader charges", "method": {"name": "r²SCAN, with Bader's analysis of the density", "program": "our DFT code", "known_error": "In our tests on over 100 crystals, our DFT code's and VASP's mean charges of an element differed by 0.01 e in the median, and by about 0.3 e at most, in perchlorates, where our DFT code's match a calculation with all the electrons."}, "notes": ["Sites are numbered by element in the order of the structure's list, and are given only where an element's atoms differ by 0.05 e or more.", "A Bader charge is not an oxidation state: in a salt it's usually smaller, and in an alloy it also counts how the atoms share the space.", "Our own script averages the atoms' charges, and gives any maximum of the density on a bond between two like atoms of a non-metal or metalloid to those atoms.", "Electrons between the atoms, as in an electride, count as an atom's unless the density has a maximum there."], "values": {"mean_charges_e": {"Ca": 1.33, "Pd": -1.38, "In": -1.1}, "charges_of_unlike_sites_e": {"Pd1": -1.35, "Pd2": -1.42}, "mean_basin_volumes_Å3": {"Ca": 13.9, "Pd": 30.3, "In": 37.1}}, "structure": {"cell": {"a": 3.566, "c": 17.915}, "sites": [["Ca", "1a", 0, 0, 0], ["Ca", "2g", 0, 0, 0.1897], ["Ca", "2g", 0, 0, 0.3808], ["Pd", "2h", 0.5, 0.5, 0.0955], ["Pd", "2h", 0.5, 0.5, 0.2848], ["In", "1d", 0.5, 0.5, 0.5]], "relaxed_in": "r²SCAN", "starting_structure": "a calculated one from the Alexandria database"}, "ground_state": {"method": "r²SCAN", "program": "our DFT code", "energy_above_hull_meV_per_atom": 63, "magnetic_order": "none"}, "run_times": {"this_property": ["Our DFT code, r²SCAN single point with Bader charges (10 atoms, 392 k-points): 29 s on 4 vCPUs (AMD EPYC)."]}}